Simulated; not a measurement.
{"formula": "Pd21Ge8", "space_group": "I4_1/a", "property": "pair of antisites", "of": {"defect": "Ge and Pd on each other's sites", "charge": 0}, "method": {"name": "r²SCAN supercell, relaxed in a fixed cell", "program": "dft", "known_error": "It wasn't checked against measurement; in our tests larger cells changed it by up to 0.52 eV, and may change it by more where the two atoms aren't neighbours or leave their sites."}, "notes": ["Two nearby atoms of unlike elements, from among Ge and Pd, were exchanged in a supercell of 58 atoms that repeats every 10.1 Å, and all atoms were relaxed in the fixed cell.", "An element's sites are numbered in the order in which the structure lists them."], "values": {"energy_to_exchange_two_nearby_atoms_eV": 1.76}, "structure": {"origin_choice": 2, "cell": {"a": 13.143, "c": 10.067}, "sites": [["Pd", "4a", 0, 0.25, 0.125], ["Pd", "16f", 0.0143, 0.03, 0.1359], ["Pd", "16f", 0.0533, 0.3394, 0.7281], ["Pd", "16f", 0.0821, 0.3575, 0.3462], ["Pd", "16f", 0.0911, 0.0032, 0.4274], ["Pd", "16f", 0.2023, 0.4724, 0.1384], ["Ge", "16f", 0.0958, 0.3737, 0.9713], ["Ge", "16f", 0.0968, 0.0468, 0.677]], "relaxed_in": "r²SCAN", "starting_structure": "a calculated one from the Materials Project"}, "ground_state": {"method": "r²SCAN", "program": "dft", "energy_above_hull_meV_per_atom": 0, "magnetic_order": "none"}, "notes_on_the_results": {"notes": ["The cheapest pair is Ge1–Pd3 (2.55 Å), whose exchange takes 1.76 eV.", "The mean distance to the atoms that were nearest to each site goes from 2.61 to 2.69 Å with Pd on Ge1's site (8 Pd and 1 Ge, which end at 2.39 to 2.86 Å) and from 2.64 to 2.65 Å with Ge on Pd3's site (5 Pd and 2 Ge, which end at 2.39 to 2.93 Å). Those atoms are each site's nearest before the swap, and needn't be so afterwards. The only distance that shortens by 0.4 Å or more, to under 3.6 Å, is Pd–Pd, from 3.58 to 3.16 Å.", "One Pd lies 6.4 Å away, about as far as the supercell reaches, yet its bond to one Pd, which is 5.3 Å from the defect, goes from 2.84 to 3.00 Å. So the distortion may be that of the defect and its copies together, and a lone one's may differ. A learned potential (PET-OMat) gave DFT its first guesses, and found no other low minimum by pushing the atoms around this pair, leaving aside any in which it goes back. Also relaxed: Ge2–Pd3 (2.52 Å), 0.13 eV higher; Ge1–Pd6 (2.54 Å), 0.15 eV higher; Ge2–Pd6 (2.52 Å), 0.18 eV higher; Ge2–Pd3 (2.53 Å), 0.30 eV higher; Ge1–Pd5 (2.52 Å), 0.65 eV higher; Ge2–Pd5 (2.53 Å), 0.69 eV higher; Ge2–Pd4 (2.51 Å), 0.72 eV higher; Ge1–Pd1 (2.57 Å), 0.74 eV higher; Ge1–Pd2 (2.54 Å), 0.76 eV higher; Ge1–Pd2 (2.56 Å), 0.77 eV higher; Ge1–Pd4 (2.79 Å), 0.81 eV higher; Ge1–Pd4 (2.81 Å), 0.83 eV higher; and 3 more. Part of that comparison is only on the relaxation's coarser k-points. Further pairs were relaxed only with that potential, which puts Ge2–Pd5 (2.76 Å), Ge2–Pd2 (2.59 Å), Ge2–Pd4 (2.79 Å) and Ge2–Pd1 (4.56 Å) higher, though it can misrank them."]}, "run_times": {"this_property": ["The learned potential PET-OMat, relaxations of a supercell with an antisite pair (58 atoms, 20 defect positions): 50 s on 16 vCPUs (AMD EPYC).", "r²SCAN relaxation in a fixed cell, 5 runs (58 atoms, 3×3×3 k-mesh, 5 steps): 6 to 7 s each on one H100 GPU, summing to 32 s.", "r²SCAN relaxation in a fixed cell, 12 runs (58 atoms, 3×3×3 k-mesh): from 1.7 min to 5.7 min (both of those: 5 steps) on 16 vCPUs, summing to 33 min.", "r²SCAN single point, 31 runs (58 atoms): from 85 s (3×3×3 k-mesh) to 22 min (3×3×3 k-mesh, spin-polarised) on 4 vCPUs, summing to 4.8 h.", "r²SCAN single point (58 atoms, 3×3×3 k-mesh, spin-polarised): 7 s on one H100 GPU.", "r²SCAN single point, 4 runs (58 atoms): from 3.0 min (3×3×3 k-mesh, spin-polarised) to 8.8 min (192 k-points) on 16 vCPUs (AMD EPYC), summing to 19 min.", "Together these used 33 vCPU-hours and 39 s of an H100.", "Its runs, timed or not, include those on the perfect crystal."]}}